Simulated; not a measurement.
{"formula": "C23H16", "space_group": "P-1", "property": "band gap", "method": {"name": "HSE06, without phonons or spin–orbit coupling, but for the values that name the coupling", "program": "dft", "known_error": ""}, "notes": ["HSE06's band edges were sought on its k-mesh, at points where the ground state's bands lie at or near their edges, and where its own levels pointed to a narrower gap. So a place that symmetry doesn't fix is usually taken from those bands, and is only rough.", "Coordinates of k are in the reciprocal axes of the conventional cell."], "values": {"band_gap_eV": 3.45, "gap_type": "indirect", "valence_top_at": "zone-boundary point k = (0.5, 0, −0.5)", "conduction_bottom_at": "Γ", "least_direct_gap_eV": 3.54, "least_direct_gap_at": "near k = (0.2, 0.05, −0.5)", "band_gap_with_spin_orbit_eV": 3.45}, "structure": {"cell": {"a": 8.411, "b": 9.657, "c": 10.088, "alpha": 107.88, "beta": 100.22, "gamma": 105.09}, "sites": [["C", "2i", 0.023, 0.265, 0.4009], ["C", "2i", 0.07, 0.28, 0.2797], ["C", "2i", 0.1084, 0.3794, 0.5372], ["C", "2i", 0.1178, 0.9006, 0.2509], ["C", "2i", 0.1358, 0.7664, 0.1639], ["C", "2i", 0.2032, 0.4093, 0.2917], ["C", "2i", 0.2021, 0.9648, 0.3985], ["C", "2i", 0.2349, 0.6916, 0.222], ["C", "2i", 0.2394, 0.5094, 0.5505], ["C", "2i", 0.2495, 0.4218, 0.1601], ["C", "2i", 0.2549, 0.5518, 0.1249], ["C", "2i", 0.2784, 0.2938, 0.0619], ["C", "2i", 0.2787, 0.551, 0.9889], ["C", "2i", 0.2897, 0.1639, 0.0956], ["C", "2i", 0.2872, 0.526, 0.4293], ["C", "2i", 0.3015, 0.4281, 0.8928], ["C", "2i", 0.303, 0.2971, 0.9264], ["C", "2i", 0.3011, 0.8919, 0.4575], ["C", "2i", 0.3174, 0.043, -0.0006], ["C", "2i", 0.318, 0.7557, 0.3719], ["C", "2i", 0.3321, 0.1714, 0.8297], ["C", "2i", 0.3381, 0.0459, 0.8647], ["C", "2i", 0.4161, 0.6726, 0.4394], ["H", "2i", 0.0015, 0.191, 0.1734], ["H", "2i", 0.0367, 0.954, 0.2038], ["H", "2i", 0.0807, 0.8357, 0.6109], ["H", "2i", 0.0675, 0.7153, 0.0493], ["H", "2i", 0.0693, 0.3684, 0.6314], ["H", "2i", 0.1895, 0.0705, 0.4668], ["H", "2i", 0.2776, 0.1601, 0.1995], ["H", "2i", 0.2844, 0.6533, 0.9638], ["H", "2i", 0.3045, 0.6014, 0.6561], ["H", "2i", 0.3249, 0.4317, 0.7916], ["H", "2i", 0.3258, 0.9457, 0.0288], ["H", "2i", 0.3514, 0.1774, 0.7278], ["H", "2i", 0.3613, 0.9498, 0.791], ["H", "2i", 0.369, 0.9418, 0.5721], ["H", "2i", 0.4867, 0.7449, 0.5523], ["H", "2i", 0.5092, 0.645, 0.3814]], "relaxed_in": "r²SCAN+rVV10", "starting_structure": "a measured one from the Crystallography Open Database"}, "ground_state": {"method": "r²SCAN+rVV10", "program": "dft", "energy_above_hull_meV_per_atom": 149, "band_gap_eV": 2.83, "magnetic_order": "none"}, "notes_on_the_results": {"notes": ["Spin–orbit coupling doesn't change the gap in r²SCAN on this structure, and so is taken not to change HSE06's.", "The remaining notes are on the crystal's structure and ground state.", "Its volume ends 6% smaller than in the measured structure from which it began. The calculation leaves out thermal and zero-point expansion."]}, "run_times": {"this_property": ["HSE06 single point with band energies (78 atoms, 12 k-points, bands at 7 k-points): 29 s on 32 vCPUs (AMD EPYC).", "r²SCAN single point, 2 runs (78 atoms): 13 s (18 k-points) and 31 s (64 k-points) on 16 vCPUs (Intel Xeon).", "r²SCAN single point with band energies, 2 runs (78 atoms, 18 k-points): 41 s (bands at 68 k-points) and 44 s (bands at 44 k-points) on 16 vCPUs (Intel Xeon).", "r²SCAN+SOC single point with band energies (78 atoms, 18 k-points, with a search for the band edges over many further k-points): 35 s on 16 vCPUs (AMD EPYC).", "Together these used 59 vCPU-minutes.", "Of these, the runs added for a study of the band edges with spin–orbit coupling (methods run: r²SCAN, r²SCAN+SOC) used 44 vCPU-minutes.", "A calculation may also rest on runs that weren't added for it."]}}